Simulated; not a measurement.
{"formula": "SrLa3Rh", "space_group": "P6_3/mmc", "property": "magnetic ground state among collinear orders", "method": {"name": "r²SCAN", "program": "dft", "known_error": "On metals with no moment on V to Ni or in an f shell in our tests, it told rightly whether a magnet has a net moment or is an antiferromagnet in 4 of 7, gave moments to 7 of 18 that have no magnetic order, and made weak magnets' moments several times too large. Its competing phases and elements may have used any of our builds. Put on one zero, their energies agreed within 0.13 meV per atom in nine of ten, but about one magnetic run in fifty ended in another state."}, "notes": ["The moments are spins alone, and a site's is that within a sphere whose radius is about 0.4 of its atom's shortest bond.", "The polarisation is averaged over about 0.1 eV."], "caution": "Some of these results are doubtful; see the notes after them.", "structure": {"cell": {"a": 8.172, "c": 6.597}, "sites": [["Sr", "2c", "1/3", "2/3", 0.25], ["La", "6h", 0.8335, 0.667, 0.25], ["Rh", "2a", 0, 0, 0]], "relaxed_in": "r²SCAN", "starting_structure": "a calculated one from the Alexandria database"}, "values": {"magnetic_order": "ferromagnetic", "kind_of_order_is_decided_in_this_method": false, "net_moment_μB_per_formula_unit": 1.0, "magnetisation_T": 0.061, "site_moments_μB": {"Sr": 0.1, "La": 0.07, "Rh": 0.04}, "spin_polarisation_at_fermi_level_percent": 21, "list_of_orders": [{"order": "parallel spins", "energy_meV_per_magnetic_atom": 0}, {"order": "no moments", "energy_meV_per_magnetic_atom": 24}]}, "ground_state": {"method": "r²SCAN", "program": "dft", "energy_above_hull_meV_per_atom": 81}, "notes_on_the_results": {"notes": ["By their coarse meshes of k-points, the list's energies can be several meV off.", "The magnetic order is undecided, since a rougher run with opposed spins, which are slight within the atomic spheres, ended near or below parallel spins and wasn't followed up. The values are for the lowest of the other states. DFT often gives a metal weak moments that the real one lacks, so this one's may not be real.", "No state is clearly lower than this one, of those found from eight collinear starts. The list's distances and energies, per La or Rh atom, are from rougher runs with fewer k-points, on the structure relaxed from parallel spins. With the two compared states relaxed and with the full k-points, the best other state lies 22 meV per La or Rh atom higher. Most of the moment lies outside the spheres of the atoms that count as magnetic, so these energies aren't couplings between those atoms' spins. One rougher run, whose opposed spins are slight within the atomic spheres, ended 0.8 meV per La or Rh atom above parallel spins, and isn't counted among the other states. So parallel spins may lead by less or not at all."]}}